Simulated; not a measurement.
{"film": "amorphous In–Ga–Zn oxide (In:Ga:Zn = 1:3:2)", "defect": "one added H", "method": "Plane-wave PAW DFT in VASP 6.6.1, with the potentials In_d, Ga_d_GW, Zn, O and H, at 450 eV, in a periodic amorphous cell of about 72 metal atoms, made self-consistent at the one k-point (¼, ¼, ¼). Each run begins with a rough one in PBEsol, which in a charged cell gives a BRMIX warning, as it starts from neutral atoms. Every run is a single point at a structure that r²SCAN relaxed in our DFT code, in a cell that a learned potential had quenched. A defect's structure is a minimum from a search about one site. It needn't be the lowest there, nor its charge the stable one. The cell has one defect for about 100 O, and a uniform background cancels any charge. Its O are matched to the perfect film's by the least movement, which also names any vacant site, and a distance from the defect is from the nearest of that site and its H. The O K edge is the absorption of X-rays by one O's 1s electron, in the dipole approximation, as the mean of three polarisations. The cell is made self-consistent, without spin, with a whole 1s electron or half of one taken from that O and from the cell, in the meta-GGA r²SCAN or LAK. With that density held, the empty levels are found at four special k-points. A line's energy is its level, plus the cost in total energy of the whole hole in the same functional, plus one constant for each method, which puts crystalline ZnO's highest peak at 537.6 eV, the median of seven published spectra, which span 1.1 eV. Lines are Gaussians, 1 eV wide at half height, and there are no vibrations or excitations of a second electron. Everything is for 528 to 548 eV. The edge is where the cross-section first reaches 0.25 Mb, the mean energy is weighted by it, and a peak is a maximum that stands out by 3% of the highest. An initial-state shift is the depth of r²SCAN's 1s level with no hole, less the mean in the perfect cell. For that, the levels of the half of the atoms that lie furthest from the defect are aligned with the perfect cell's. The O is the hydroxyl's, or at a vacancy the one within 4 Å whose level the vacancy changes most, up or down. It's compared with the O at the same site of the perfect film. A film's spectrum would be the mean over all its O. The initial-state shifts aren't corrected for the charged defect's periodic images or background. In, Ga and Zn count as bonded to O within 2.65, 2.35 and 2.5 Å, and to H within 2.45, 2.2 and 2.25, and H to O within 1.3.", "film's_making": "The film is modelled by 8 cubic, periodic and stoichiometric cells of 168 atoms, with no surface and no hydrogen of their own. A learned potential cooled each from a melt, at 10 K/ps from 1,900 to 700 K, at no pressure. r²SCAN relaxed the cells to zero pressure, though a cube keeps a shear stress of about 1 GPa, and aged them: it put a vacancy (neutral, and +2) or a proton at each O, or a hydride beside each metal atom, relaxed, undid that and relaxed again, and kept any form that was over 0.04 eV lower with no O–O or metal–metal bond. A wider search can still find lower ones. A sputtered or ALD film isn't made so, and its structure may differ.", "known_errors": "At three sites in r²SCAN with a whole hole, a 3×3×3 mesh in place of the four k-points changed the cross-section by 1% on average, and moved the edge and peaks by at most 0.1 eV, though a faint peak can come or go. No larger cell was tried, and no second code has repeated a spectrum.", "lab_check": "Six measured peaks of crystalline β-Ga₂O₃, In₂O₃ and Mg(OH)₂ were compared with our nearest ones. On the scale that we had fixed beforehand, from the highest peaks of ZnO and MgO, r²SCAN's with a whole hole were 1.0 eV off on average, or 30% of the peaks' spacing, which misses our bar of 15%. That matched different peaks of MgO, so after seeing the spectra we set the scale here on ZnO alone. On it the miss is 0.5 eV (15%) with a whole hole in either functional, which is no fresh test. Half a hole does as well on the oxides, but gives no separate first peak in the hydroxide. The heights weren't checked, and we found no measured spectrum of a film like these or of a defect.", "series": "O K edges: added H atoms in amorphous In–Ga–Zn oxide (In:Ga:Zn = 1:3:2)", "cell": {"name": "cell 1, site 112", "atoms_with_no_defect": "In12 Ga36 Zn24 O96", "side_Å": 12.82, "film's_density_g/cm³": 5.48}, "charge": "+1", "hydrogen_is": "a hydroxyl", "atoms_within_4_Å_of_the_defect_or_described_below,_by_their_numbers_in_this_cell,_xyz_in_Å": "H 168: 0.00 0.00 0.00; O 74: -0.65 0.20 0.69; O 73: 2.08 0.69 0.83; O 123: -0.55 0.63 -2.23; Ga 47: -2.06 -1.00 0.68; O 147: 1.85 -1.02 -1.22; Zn 70: 0.54 1.03 2.23; Zn 64: 1.47 0.68 -2.24; Zn 53: -0.69 2.48 -1.39; Zn 61: -1.34 -1.21 -2.31; Ga 26: 2.77 -0.96 0.37; O 130: -2.32 -2.14 -0.78; O 101: -1.77 -2.15 2.06; O 112: 2.25 -2.03 1.74; O 135: 1.26 2.62 -2.00; O 155: -0.83 2.61 2.39; O 164: -2.50 2.62 -0.52; Ga 44: 1.64 -2.61 -2.05; O 76: -0.16 -2.81 -2.47; O 98: -3.66 -0.05 0.97; O 159: 0.52 -0.27 3.77; O 92: 0.10 -3.91 0.34", "about_this_form": ["The perfect film here is a lower form of the cell, to which the search for this defect led."], "O": "atom 74", "is": "a hydroxyl's O", "neighbours_(and_how_many_O_each_metal_has)": "Ga at 1.85 Å (4 O), Zn at 2.12 Å (5 O); H at 0.968 Å", "from_the_defect_Å": 0.97, "in_the_perfect_film": "Ga at 1.81 Å (4 O), Zn at 1.99 Å (5 O), Zn at 2.03 Å (4 O)", "moved_from_there_Å": 0.36, "initial-state_shift_in_r²SCAN_eV": 0.8, "of_which_the_change_from_the_perfect_film_eV": 1.16, "absorption_in_the_perfect_film": {"cross-section_in_Mb_at_every_0.5_eV_from_528_eV": {"r²SCAN, whole hole": "0.00 0.00 0.00 0.00 0.01 0.04 0.11 0.25 0.45 0.60 0.75 0.92 0.92 0.89 0.90 0.85 0.76 0.66 0.58 0.54 0.51 0.48 0.46 0.49 0.57 0.68 0.70 0.58 0.46 0.45 0.48 0.46 0.42 0.39 0.38 0.40 0.40 0.39 0.39 0.38 0.36", "r²SCAN, half a hole": "0.00 0.00 0.00 0.00 0.02 0.05 0.13 0.25 0.37 0.50 0.69 0.79 0.89 1.03 1.06 1.01 0.96 0.84 0.74 0.67 0.63 0.58 0.54 0.56 0.69 0.85 0.85 0.69 0.59 0.58 0.57 0.53 0.51 0.48 0.49 0.50 0.48 0.47 0.45 0.41 0.40", "LAK, whole hole": "0.00 0.00 0.00 0.00 0.01 0.05 0.13 0.28 0.48 0.61 0.77 0.92 0.92 0.90 0.88 0.81 0.69 0.60 0.55 0.52 0.49 0.47 0.45 0.47 0.55 0.66 0.67 0.57 0.45 0.44 0.46 0.44 0.40 0.38 0.38 0.40 0.40 0.38 0.38 0.37 0.35"}, "peaks_in_eV_(and_Mb)": {"r²SCAN, whole hole": "533.7 (0.94), 540.8 (0.71), 543.1 (0.48)", "r²SCAN, half a hole": "534.8 (1.07), 540.7 (0.88)", "LAK, whole hole": "533.7 (0.93), 540.8 (0.69)"}, "edge_eV": {"r²SCAN, whole hole": 531.51, "r²SCAN, half a hole": 531.48, "LAK, whole hole": 531.43}, "mean_energy_eV": {"r²SCAN, whole hole": 538.63, "r²SCAN, half a hole": 538.92, "LAK, whole hole": 538.56}}, "absorption_with_the_defect": {"cross-section_in_Mb_at_every_0.5_eV_from_528_eV": {"r²SCAN, whole hole": "0.00 0.00 0.00 0.00 0.00 0.00 0.00 0.00 0.01 0.06 0.16 0.29 0.48 0.64 0.84 1.01 1.13 1.32 1.54 1.33 0.97 0.77 0.63 0.59 0.60 0.55 0.43 0.42 0.52 0.61 0.58 0.48 0.42 0.37 0.36 0.37 0.35 0.36 0.42 0.47 0.48", "r²SCAN, half a hole": "0.00 0.00 0.00 0.00 0.00 0.00 0.00 0.00 0.02 0.05 0.12 0.23 0.35 0.47 0.58 0.61 0.67 0.86 1.12 1.39 1.46 1.19 0.90 0.86 0.90 0.81 0.65 0.64 0.75 0.80 0.70 0.61 0.52 0.47 0.48 0.44 0.42 0.43 0.47 0.52 0.54", "LAK, whole hole": "0.00 0.00 0.00 0.00 0.00 0.00 0.00 0.00 0.01 0.06 0.16 0.29 0.48 0.66 0.88 1.08 1.21 1.34 1.48 1.26 0.93 0.74 0.61 0.56 0.57 0.53 0.42 0.38 0.48 0.59 0.59 0.49 0.42 0.36 0.34 0.35 0.35 0.36 0.42 0.48 0.48"}, "peaks_in_eV_(and_Mb)": {"r²SCAN, whole hole": "537.0 (1.54), 542.6 (0.61)", "r²SCAN, half a hole": "537.8 (1.48), 540.0 (0.90), 542.4 (0.80)", "LAK, whole hole": "537.0 (1.48), 542.7 (0.61)"}, "edge_eV": {"r²SCAN, whole hole": 533.36, "r²SCAN, half a hole": 533.58, "LAK, whole hole": 533.38}, "mean_energy_eV": {"r²SCAN, whole hole": 539.37, "r²SCAN, half a hole": 540.09, "LAK, whole hole": 539.32}}, "change_from_the_perfect_film_eV": {"edge": {"r²SCAN, whole hole": 1.86, "r²SCAN, half a hole": 2.09, "LAK, whole hole": 1.96}, "mean energy": {"r²SCAN, whole hole": 0.74, "r²SCAN, half a hole": 1.17, "LAK, whole hole": 0.76}}, "run_times": ["r²SCAN ground state, with core levels and field gradients, in VASP, 2 runs (168 to 169 atoms): 760 to 1,125 s each on 16 vCPUs (AMD EPYC, Intel Xeon).", "r²SCAN single point with a core hole, and its absorption at that density, in VASP, 2 runs (168 to 169 atoms): 2,002 to 2,573 s each on 16 vCPUs (AMD EPYC).", "r²SCAN single point with half a core hole, and its absorption at that density, in VASP, 2 runs (168 to 169 atoms): 2,058 to 2,103 s each on 16 vCPUs (AMD EPYC).", "LAK single point with a core hole, and its absorption at that density, in VASP, 2 runs (168 to 169 atoms): 1,641 to 1,669 s each on 16 vCPUs (Intel Xeon).", "LAK ground state, with core levels and field gradients, in VASP, 2 runs (168 to 169 atoms): 557 to 600 s each on 16 vCPUs (Intel Xeon)."]}